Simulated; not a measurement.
{"formula": "La8NSe4S3", "space_group": "R-3m", "property": "orbital make-up of the electronic states", "method": {"name": "r²SCAN+rVV10, with Löwdin's projections of the states", "program": "our DFT code", "known_error": "In our tests on 61 crystals, our DFT code and VASP agreed within 0.05 eV on a centre and 1 point on a share nine times in ten, but another choice of orbitals often changes a share by 10 to 60% of itself, and typically moves a centre by 0.1 eV, or by 0.3 for an early metal's d and 0.7 for a metal's p."}, "notes": ["Our DFT code projects the states on free atoms' orbitals, made orthogonal by Löwdin's method, and our own script averages over energy, so counts and shares are approximate.", "A shell's centre is the mean energy of the middle 80% of its filled states, over all its element's atoms, and its marks are the means around their 10% and 90% points. Its count includes its share of the bonds, so a formally empty shell has one too.", "What a shell has below the lowest energy that is counted, as in the 2s bands of N, O and F, is left out, so its count can be short.", "Energies are from the Fermi level, and states are counted down to −12 eV. A shell may have gaps between its marks, so its centre is a mean and needn't be a level. Weight in a distant band can pull a mark far out, and the centre too.", "Densities of states are of both spins, and are converged to about 5%, except beside narrow peaks and in dips. Those at the Fermi level are averaged over about 0.1 eV, so beside a steep edge they take in its tail.", "The rest of the states lies in shells that aren't named, such as most elements' outer s, or in no orbital, as between the atoms. Most metals' empty p shells aren't projected on, so their neighbours' counts and shares take in part of that weight.", "The d shell of La is wide enough to take in part of the neighbours' states, so its weight in the filled states and at the Fermi level can be too high.", "The f shell of La is empty in the free atom, so its count is mixed in from other states, and its weight in the filled states and at the Fermi level depends much on the projection.", "These states are calculated without spin–orbit coupling, which would split Se 4p."], "structure": {"cell": {"a": 8.313, "c": 20.709}, "sites": [["La", "6c", 0, 0, 0.2553], ["La", "18h", 0.1546, 0.8454, 0.0729], ["N", "3a", 0, 0, 0], ["Se", "3b", 0, 0, 0.5], ["Se", "9d", 0.5, 0, 0.5], ["S", "9e", 0.5, 0, 0]], "relaxed_in": "r²SCAN+rVV10", "starting_structure": "a calculated one from the Alexandria database"}, "values": {"filled_shells": {"La 5d": {"electrons_per_atom": 1.8, "centre_eV": -2.94, "lower_mark_eV": -5.2, "upper_mark_eV": -0.3}, "La 4f": {"electrons_per_atom": 0.2, "centre_eV": -2.46, "lower_mark_eV": -4.7, "upper_mark_eV": -0.1}, "N 2p": {"electrons_per_atom": 4.0, "centre_eV": -2.95, "lower_mark_eV": -3.7, "upper_mark_eV": -2.7}, "Se 4p": {"electrons_per_atom": 4.5, "centre_eV": -4.11, "lower_mark_eV": -5.2, "upper_mark_eV": -3.2}, "S 3p": {"electrons_per_atom": 4.4, "centre_eV": -4.69, "lower_mark_eV": -5.4, "upper_mark_eV": -3.8}}, "states_at_the_fermi_level_per_eV_per_atom": 0.45, "mean_states_per_eV_per_atom_in_ranges_from_the_fermi_level": {"−1.5 to 0 eV": 0.29, "−0.3 to 0 eV": 0.41, "0 to 0.3 eV": 0.35, "0 to 1.5 eV": 0.79}, "shares_at_the_fermi_level_percent": {"La 5d": 74, "La 4f": 15, "Se 4p": 4, "S 3p": 2, "N 2p": 1, "the rest": 5}, "states_at_the_fermi_level_per_eV_per_atom_of_its_element": {"La 5d": 0.66, "La 4f": 0.14, "N 2p": 0.052, "Se 4p": 0.073, "S 3p": 0.041}}, "ground_state": {"method": "r²SCAN+rVV10", "program": "our DFT code", "energy_above_hull_meV_per_atom": 22, "magnetic_order": "none"}, "notes_on_the_results": {"notes": ["Within 1.5 eV of the Fermi level the density of states, per eV and atom and averaged over about 0.1 eV, is highest (1.80) at the upper end of that range. Within 1.5 eV of the Fermi level it is lowest (0.078) at the lower end of that range."]}, "run_times": {"this_property": ["Our DFT code, r²SCAN+rVV10 single point with density of states (16 atoms, 5×5×5 k-mesh, 10×10×10 k-mesh for the density of states): 47 s on 16 vCPUs (AMD EPYC)."]}}